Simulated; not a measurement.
{"formula": "Ag15InSn4", "space_group": "P4/mmm", "property": "Mössbauer parameters", "of": {"nucleus": "119Sn"}, "method": {"name": "r²SCAN", "program": "dft", "known_error": "In our tests its isomer shifts missed 27 measured ones by 0.12 mm/s on average, and its splittings were typically a quarter off, and too large for tin(II)."}, "notes": ["The parameters are for atoms at rest. Velocities are for the γ ray of 23.87 keV. The splitting has the sign of eQVzz, for the excited level's tabulated quadrupole moment Q of −132 mb (Stone, IAEA, INDC(NDS)-0833, 2021). A site's number counts its element's sites in the structure's order.", "The isomer shift is against CaSnO₃ or SnO₂, from the density at the nucleus by a straight line that is fitted to the measured shifts of 27 sites. How well it ranks similar crystals hasn't been tested.", "Spin–orbit coupling is left out, which can move the gradients at and beside In and Sn. In our tests it moved some heavy elements' by next to nothing, and Bi's in Bi₂Se₃ by over half.", "The remaining notes are on the crystal's structure and ground state.", "r²SCAN puts grey tin, the reference for Sn, about 0.1 eV per atom too far below white tin, the metal (against the real difference in Mehl et al., arXiv:2010.07168). So a metal's formation energy can be about 0.1 eV too high for each Sn atom, as our fit to measured intermetallics also finds, with a wide scatter. That changes its energy above the hull only where elemental Sn is a competing phase."], "caution": "Some of these results are doubtful; see the notes after them.", "structure": {"cell": {"a": 4.216, "c": 21.106}, "sites": [["Ag", "1a", 0, 0, 0], ["Ag", "2e", 0, 0.5, 0.5], ["Ag", "2g", 0, 0, 0.199], ["Ag", "2g", 0, 0, 0.3995], ["Ag", "4i", 0, 0.5, 0.0985], ["Ag", "4i", 0, 0.5, 0.2992], ["In", "1c", 0.5, 0.5, 0], ["Sn", "2h", 0.5, 0.5, 0.199], ["Sn", "2h", 0.5, 0.5, 0.3996]], "relaxed_in": "r²SCAN", "starting_structure": "a calculated one from the Alexandria database"}, "values": {"sites": {"Sn1": {"isomer_shift_mm_per_s": 2.13, "quadrupole_splitting_mm_per_s": -0.04}, "Sn2": {"isomer_shift_mm_per_s": 2.15, "quadrupole_splitting_mm_per_s": -0.02}}, "mean_isomer_shift_mm_per_s": 2.14}, "ground_state": {"method": "r²SCAN", "program": "dft", "energy_above_hull_meV_per_atom": 40, "magnetic_order": "none"}, "notes_on_the_results": {"notes": ["At Sn1, a coarser mesh of k-points changes the quadrupole splitting by 0.02 mm/s.", "So its gradient, in 10²¹ V/m², isn't given as a value: Vzz = +0.43 along c and η = 0.", "At Sn2, a coarser mesh of k-points changes the quadrupole splitting by 0.01 mm/s.", "So its gradient, in 10²¹ V/m², isn't given as a value: Vzz = +0.200 along c and η = 0.", "By Löwdin's projections, Sn1's valence shell holds 1.68 s and 3.20 p electrons, of which the p orbital along the axis of Vzz holds 1.06 electrons, and the two across it 1.07 each on average; Sn2's valence shell holds 1.68 s and 3.20 p electrons, of which the p orbital along the axis of Vzz holds 1.07 electrons, and the two across it 1.07 each on average. These counts move charge from anions to cations, so they compare only between sites with like neighbours, and to about 0.03 electron. In our tests an imbalance of under 0.2 electron followed the gradient poorly. In a few test crystals an s electron was worth about +3.6 mm/s of shift, and a p electron −0.4."]}, "run_times": {"this_property": ["r²SCAN single point with electric field gradients, 2 runs (20 atoms): 25 s (484 k-points) and 29 s (288 k-points) on 16 vCPUs (Intel Xeon).", "r²SCAN single point (20 atoms, 576 k-points): 53 s on 16 vCPUs (Intel Xeon).", "Together these used 29 vCPU-minutes."]}}